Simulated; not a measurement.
{"formula": "CePtIn", "space_group": "P-62m", "property": "phonon spectrum", "method": {"name": "harmonic phonons by finite displacements in r²SCAN", "program": "The DFT code for the forces and phonopy 4.13 for the interpolation, with our own scripts for the force constants and sums", "known_error": "In our tests on crystals that r²SCAN makes magnetic metals, the highest optical frequency at Γ, without any longitudinal shift, was typically 4% from the measured one and at worst 19% (12 crystals), but it gave a stable ferromagnet (hcp Co) a large imaginary mode in two programs."}, "notes": ["The force constants are from frozen waves at 6 distinct wavevectors, on a superlattice that is at least 15 Å across.", "The electrons are smeared by 0.15 eV, which weakens any anomaly that comes from the Fermi surface.", "The sums over the modes are given whether or not the crystal survives to each temperature, and leave out anharmonicity, thermal expansion, the electrons' part and the spins' part.", "The k-points can move a metal's low modes far: in our tests a denser mesh raised one by half in one metal, and made a large imaginary one real in another.", "The spectrum is that of this magnetic state, and weak moments that the real metal lacks could hide an instability.", "An instability that the Fermi surface causes between the calculated wavevectors could be missed, as could a weak one to a uniform strain.", "The Debye temperature is that of a Debye spectrum with the same mean frequency, and can lie far from the usual one, which rests on the sound waves.", "The dispersion's lines are in the reciprocal axes of the conventional cell, and run from Γ up to the wave that doubles the primitive cell. A point with * is interpolated, which is least sure for the lowest branches, and can make a real mode imaginary.", "The values leave out spin–orbit coupling.", "The remaining notes are on the crystal's structure and ground state.", "r²SCAN leaves the 4f electron of trivalent Ce at the Fermi level, which can make an insulator a metal. A partly filled 4f shell has several states in r²SCAN, and a calculation can end in one that is up to 0.1 eV per atom above the lowest.", "r²SCAN can give a metal moments that are too large, or that the real one lacks, and can choose the wrong order."], "caution": "The crystal's structure or ground state is in some doubt; see the notes after the results.", "values": {"has_imaginary_modes": false, "highest_frequency_cm-1": 169, "optical_frequencies_at_gamma_cm-1": [63, 63, 77, 77, 78, 78, 87, 89, 89, 89, 91, 91, 98, 98, 112, 119, 119, 131, 131, 143, 143, 149, 154, 160], "frequencies_at_zone_boundary_cm-1": {"M": [43, 44, 50, 54, 63, 70, 71, 75, 76, 77, 86, 87, 87, 95, 97, 103, 105, 116, 118, 123, 128, 128, 133, 142, 150, 151, 154], "L": [47, 51, 63, 63, 66, 67, 72, 76, 77, 80, 80, 84, 92, 95, 97, 105, 105, 110, 113, 123, 132, 139, 142, 146, 147, 153, 169], "A": [48, 48, 64, 64, 64, 74, 74, 80, 80, 81, 82, 88, 88, 94, 94, 104, 110, 110, 115, 115, 122, 130, 148, 148, 154, 154, 167]}, "dispersion_cm-1": {"(ζ, 0, 0)": {"ζ = 0": [0, 0, 0, 63, 63, 77, 77, 78, 78, 87, 89, 89, 89, 91, 91, 98, 98, 112, 119, 119, 131, 131, 143, 143, 149, 154, 160], "ζ = 1/4*": [23, 27, 43, 59, 63, 71, 76, 77, 78, 80, 86, 88, 89, 92, 92, 103, 106, 107, 121, 125, 126, 129, 142, 143, 146, 153, 158], "ζ = 1/2": [43, 44, 50, 54, 63, 70, 71, 75, 76, 77, 86, 87, 87, 95, 97, 103, 105, 116, 118, 123, 128, 128, 133, 142, 150, 151, 154]}, "(ζ, ζ, 0)": {"ζ = 0": [0, 0, 0, 63, 63, 77, 77, 78, 78, 87, 89, 89, 89, 91, 91, 98, 98, 112, 119, 119, 131, 131, 143, 143, 149, 154, 160], "ζ = 1/3*": [50, 50, 52, 58, 60, 60, 73, 73, 76, 79, 83, 83, 94, 94, 100, 106, 106, 109, 125, 125, 125, 126, 126, 149, 149, 151, 151], "ζ = 1/2": [43, 44, 50, 54, 63, 70, 71, 75, 76, 77, 86, 87, 87, 95, 97, 103, 105, 116, 118, 123, 128, 128, 133, 142, 150, 151, 154]}, "(0, 0, ζ)": {"ζ = 0": [0, 0, 0, 63, 63, 77, 77, 78, 78, 87, 89, 89, 89, 91, 91, 98, 98, 112, 119, 119, 131, 131, 143, 143, 149, 154, 160], "ζ = 1/4": [40, 40, 58, 63, 63, 72, 76, 76, 76, 82, 82, 86, 86, 92, 94, 95, 95, 112, 121, 121, 135, 141, 141, 146, 146, 148, 163], "ζ = 1/2": [48, 48, 64, 64, 64, 74, 74, 80, 80, 81, 82, 88, 88, 94, 94, 104, 110, 110, 115, 115, 122, 130, 148, 148, 154, 154, 167]}}, "density_of_states": {"bin_width_cm-1": 10, "percent_of_modes": [0, 0, 1, 2, 4, 6, 9, 14, 12, 9, 9, 4, 8, 7, 9, 4, 3]}, "mean_frequency_cm-1": 98, "mean_frequency_by_element_cm-1": {"Ce": 101, "Pt": 77, "In": 116}, "debye_temperature_of_the_mean_frequency_K": 188, "widest_gap_cm-1": 0, "zero_point_energy_meV_per_atom": 18.3, "vibrational_free_energy_meV_per_atom": {"50 K": 17, "100 K": 10, "200 K": -20, "298 K": -62, "600 K": -234, "1000 K": -523}, "vibrational_entropy_J_per_K_mol_atoms": {"50 K": 7.9, "100 K": 20.2, "200 K": 35.9, "298 K": 45.5, "600 K": 62.8, "1000 K": 75.5}, "isochoric_heat_capacity_J_per_K_mol_atoms": {"50 K": 13.6, "100 K": 20.9, "200 K": 23.8, "298 K": 24.4, "600 K": 24.8, "1000 K": 24.9}, "isochoric_specific_heat_at_298_K_J_per_g_K": 0.163, "mean_on_site_force_constant_N_per_m": {"Ce": 92, "Pt": 77, "In": 99}, "rms_displacement_along_one_axis_at_298_K_Å": {"Ce": 0.088, "Pt": 0.095, "In": 0.09}, "rms_displacement_along_one_axis_at_0_K_Å": {"Ce": 0.036, "Pt": 0.035, "In": 0.038}, "rms_displacement_by_axis_at_298_K_Å": {"Ce": {"c": 0.086, "perpendicular to c": 0.089}, "Pt": {"c": 0.091, "perpendicular to c": 0.097}, "In": {"c": 0.095, "perpendicular to c": 0.088}}}, "structure": {"cell": {"a": 7.715, "c": 4.045}, "sites": [["Ce", "3f", 0.4131, 0, 0], ["Pt", "1a", 0, 0, 0], ["Pt", "2d", "1/3", "2/3", 0.5], ["In", "3g", 0.7497, 0, 0.5]], "relaxed_in": "r²SCAN", "starting_structure": "a calculated one from the Materials Project"}, "ground_state": {"method": "r²SCAN", "program": "dft", "energy_above_hull_meV_per_atom": 0, "magnetic_order": "ferromagnetic", "kind_of_order_is_decided_in_this_method": false}, "notes_on_the_results": {"notes": ["The zone's boundary is listed only where a wave doubles the cell. The softest mode there has 49% of its kinetic energy on Pt, 31% on Ce and 19% on In, and moves the atoms mostly perpendicular to c.", "The spectrum has no gap wider than 6 cm⁻¹.", "The forces are those of its calculated ferromagnetic order at 0 K.", "The remaining notes are on the crystal's structure and ground state.", "Learned potentials relaxed some other structures of this formula and put them higher, and DFT didn't calculate them, so one may still be lower.", "The magnetic order is undecided, since the lowest states are too close to rank with confidence."]}, "run_times": {"this_property": ["r²SCAN single point (9 atoms, 576 k-points, spin-polarised): 8.7 min on 4 vCPUs (Intel Xeon).", "r²SCAN single point, 25 runs (spin-polarised): from 7.7 min (9 atoms, 576 k-points) to 72 min (18 atoms, 288 k-points) on 16 vCPUs, summing to 16 h.", "r²SCAN single point, 14 runs (spin-polarised): from 14 min (18 atoms, 288 k-points) to 2.8 h (36 atoms, 144 k-points) on 32 vCPUs, summing to 18 h.", "r²SCAN single point, with its SCF unconverged, 3 runs (36 atoms, 144 k-points, spin-polarised): 63 to 75 min each on 32 vCPUs, summing to 3.6 h.", "phonopy, phonon spectrum and thermal properties from given force constants (9 atoms): 2 s on 4 vCPUs (AMD EPYC).", "phonopy, phonon density of states from given force constants (9 atoms): 2 s on 4 vCPUs (AMD EPYC).", "phonopy, phonon dispersion from given force constants (9 atoms): 1 s on 4 vCPUs (AMD EPYC).", "Together these used 956 vCPU-hours."]}}